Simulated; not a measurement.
{"formula": "Au5Sn4Sb", "space_group": "R-3m", "property": "Mössbauer parameters", "of": {"nucleus": "197Au"}, "method": {"name": "r²SCAN", "program": "dft", "known_error": "Those of linear gold(I) were 11 to 38% too small, and those of square-planar gold(III) up to 1.9 mm/s off, most of all where the measured one is near zero."}, "notes": ["Spin–orbit coupling is left out, which can move the gradients at and beside Au, Sn and Sb. In our tests it moved some heavy elements' by next to nothing, and Bi's in Bi₂Se₃ by over half.", "The line was fitted to shifts from −1.47 to +2.45 mm/s, so one outside that range may be further off."], "caution": "Some of these results are doubtful; see the notes after them.", "values": {"sites": {"Au1": {"isomer_shift_mm_per_s": null, "quadrupole_splitting_mm_per_s": 0.53, "Vzz_1e21_V_per_m2": 4.97, "asymmetry": 0, "Vzz_axis": "along c"}, "Au2": {"isomer_shift_mm_per_s": null, "quadrupole_splitting_mm_per_s": 0.34, "Vzz_1e21_V_per_m2": 3.19, "asymmetry": 0, "Vzz_axis": "along c"}, "Au3": {"isomer_shift_mm_per_s": null, "quadrupole_splitting_mm_per_s": 0.33, "Vzz_1e21_V_per_m2": 3.1, "asymmetry": 0, "Vzz_axis": "along c"}}}, "structure": {"cell": {"a": 4.104, "c": 47.374}, "sites": [["Au", "3a", 0, 0, 0], ["Au", "6c", 0, 0, 0.2002], ["Au", "6c", 0, 0, 0.3997], ["Sn", "6c", 0, 0, 0.1002], ["Sn", "6c", 0, 0, 0.3002], ["Sb", "3b", 0, 0, 0.5]], "relaxed_in": "r²SCAN", "starting_structure": "a calculated one from the Alexandria database"}, "ground_state": {"method": "r²SCAN", "program": "dft", "energy_above_hull_meV_per_atom": 37, "magnetic_order": "none"}, "notes_on_the_results": {"notes": ["The parameters are for atoms at rest. Velocities are for the γ ray of 77.3 keV. The splitting has the sign of eQVzz, for the ground level's tabulated quadrupole moment Q of +547 mb (Stone, IAEA, INDC(NDS)-0833, 2021). A site's number counts its element's sites in the structure's order.", "At Au1 the isomer shift comes out as +5.16 mm/s.", "At Au1, a coarser mesh of k-points changes the quadrupole splitting by 0.09 mm/s.", "At Au2 the isomer shift comes out as +4.44 mm/s.", "At Au2, a coarser mesh of k-points changes the quadrupole splitting by 0.02 mm/s.", "At Au3 the isomer shift comes out as +5.19 mm/s.", "At Au3, a coarser mesh of k-points changes the quadrupole splitting by 0.02 mm/s.", "By Löwdin's projections in the DFT code, Au1's d orbitals hold 9.62 electrons, and dxy + dx²−y² − (dxz + dyz)/2 − dz² is −0.01, with z along the axis of Vzz; Au2's d orbitals hold 9.61 electrons, and dxy + dx²−y² − (dxz + dyz)/2 − dz² is −0.01, with z along the axis of Vzz; Au3's d orbitals hold 9.63 electrons, and dxy + dx²−y² − (dxz + dyz)/2 − dz² is −0.01, with z along the axis of Vzz. These counts move charge from anions to cations, so they compare only between sites with like neighbours, and to about 0.03 electron. A positive imbalance makes Vzz more positive, but uneven p orbitals, which aren't counted, often outweigh it.", "The isomer shift is against a source in Pt, from the density at the nucleus by a straight line that is fitted to the measured shifts of 12 sites. It misses those by nearly a fifth of their range, so the shift isn't given as a value."]}, "run_times": {"this_property": ["r²SCAN single point with electric field gradients (10 atoms, 2,000 k-points): 1.9 min on 4 vCPUs (Intel Xeon).", "r²SCAN single point with electric field gradients on a coarser k-mesh as a check (10 atoms, 1,024 k-points): 62 s on 4 vCPUs (Intel Xeon).", "r²SCAN single point (10 atoms, 432 k-points): 31 s on 4 vCPUs (AMD EPYC).", "Together these used 14 vCPU-minutes."]}}